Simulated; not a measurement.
{"formula": "YSc(BO3)2", "space_group": "R-3", "property": "large polarons", "method": {"name": "r²SCAN, by Fröhlich's model and Feynman's solution of it, from the band masses, the Born charges and the vibrations at Γ", "program": "dft", "known_error": "In our tests on six simple semiconductors and halides, the electrons' coupling lay within 20% of the value that follows from measurements in five (listed by Devreese, arXiv:cond-mat/0004497) and was half of it in CuCl (whose measured phonon we took from memory), and holes, edges of d or f bands and compounds of Pb, Bi or Po weren't tested."}, "notes": ["Masses are in electron masses, at the polar phonons' energy from each band edge, and α is the Fröhlich coupling. The model leaves out short-range forces, which can trap a carrier whatever its α.", "Here k is in the reciprocal vectors of the cell that is given.", "The remaining notes are on the crystal's structure and ground state.", "The gap in r²SCAN is typically 20 to 30% too narrow, by our tests."], "caution": "Some of these results are doubtful; see the notes after them.", "structure": {"cell": {"a": 4.869, "c": 15.94}, "sites": [["Y", "3a", 0, 0, 0], ["Sc", "3b", 0, 0, 0.5], ["B", "6c", 0, 0, 0.245], ["O", "18f", 0.0194, 0.292, 0.2463]], "relaxed_in": "r²SCAN", "starting_structure": "a calculated one from the Materials Project"}, "values": {"electron_frohlich_coupling": 4.31, "electron_polaron_binding_meV": 322, "electron_polaron_mass_m_e": 5.9, "hole_frohlich_coupling": 4.82, "hole_polaron_binding_meV": 364, "hole_polaron_mass_m_e": null, "mean_longitudinal_polar_phonon_meV": 70}, "ground_state": {"method": "r²SCAN", "program": "dft", "energy_above_hull_meV_per_atom": 11, "magnetic_order": "none"}, "notes_on_the_results": {"notes": ["ε∞ is 3.39 and ε₀ is 12.8, and 1/ε∞ − 1/ε₀, as a mean over directions, is 0.217. The longitudinal polar modes that screen most lie between 26 and 169 meV. One mean stands for them only roughly.", "Electrons, at the zone-boundary point k = (0, 0.5, 1): the conductivity mass is 2.0, and α uses ⟨√m⟩² = 1.9. Summed over the polar modes, α is 4.31, and with a mean phonon of 70 meV the length √(ħ/2mω) is 5.4 Å. The polaron is bound by 322 meV, and its mass is 5.9. So heavy a carrier, with so short a length, may really be a small polaron, which this model doesn't describe.", "Holes, at the zone-boundary point k = (0, 0.5, 1): the conductivity mass is 2.3, and α uses ⟨√m⟩² = 2.3. Summed over the polar modes, α is 4.82, and with a mean phonon of 70 meV the length √(ħ/2mω) is 4.8 Å. The polaron is bound by 364 meV, and its mass is 11. With the band's anisotropy, the coupling adds to the polaron's mass, to first order, as α = 6.04 would in a round band. By direction and band, the masses run from about 0.91 to 6.6 or more, so one mass stands for them only roughly. The polaron's mass counts as no value, since at so strong a coupling it rises steeply with any error in α, and the carrier may trap itself.", "Each band within 0.12 eV of an edge is calculated out to 0.4 Å⁻¹ from it, and interpolated smoothly between the calculated directions. The conductivity mass is from the carriers' mean squared speed in those bands, by Boltzmann's weights. Their kT is set to two fifths of the phonons' energy, so that a parabolic band's current would be carried at that energy.", "For the coupling and the range of masses, a band is taken as a parabola in each direction, which understates α and the polaron's mass where it flattens further out. Where it doesn't reach the phonons' energy, the parabola is fitted where it comes nearest to that, and is rough. In the coupling, a split-off band counts by its Boltzmann factor at 300 K, or is left out if it's over 0.04 eV away and flat in some direction. A polaron's mass is the conductivity mass times the factor that Feynman's whole solution gives for the ellipsoid that best fits its band."]}, "run_times": {"this_property": ["r²SCAN DFPT Γ-point phonons, permittivity and Born charges with their ground state (10 atoms, 98 k-points, further k-points of its own for the field's response): 10 s on 16 vCPUs (AMD EPYC).", "r²SCAN single point with band energies (10 atoms, 98 k-points, bands at 189 k-points): 13 s on 4 vCPUs (Intel Xeon).", "Together these used 3.5 vCPU-minutes."]}}